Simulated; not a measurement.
{"formula": "Ta4S9Br8", "space_group": "I4mm", "property": "spin–orbit splittings at the band edges", "method": {"name": "r²SCAN with spin–orbit coupling", "program": "dft", "known_error": "In our tests on 11 semiconductors with no atom heavier than tellurium, r²SCAN's split-off energies were typically 5% under the measured ones (in Carrier and Wei, arXiv:cond-mat/0403409), while its gaps are usually too narrow, and its spin splittings have had only one test against measurement (Sakano et al., arXiv:1205.3005)."}, "notes": ["The bands, and so the gap, were made self-consistent with spin–orbit coupling, with no atom moved.", "Coordinates of k are in the reciprocal axes of the conventional cell."], "caution": "The crystal's structure or ground state is in some doubt; see the notes after the results.", "values": {"r²SCAN_gap_without_the_coupling_eV": 1.36, "r²SCAN_gap_with_the_coupling_eV": 1.36, "valence_top_at": "near k = (0, 0, 0.51)", "conduction_bottom_at": "near k = (0.5, 0.08, 0.5)", "valence_spin_splitting_meV": 0, "conduction_spin_splitting_meV": 6, "conduction_spin_splitting_coefficient_α_eV_Å": 0.07}, "structure": {"cell": {"a": 12.779, "c": 6.946}, "sites": [["Ta", "8d", 0.1828, 0, 0], ["S", "2a", 0, 0, 0.1113], ["S", "8c", 0.1348, 0.1348, 0.7552], ["S", "8c", 0.197, 0.197, 0.0042], ["Br", "8d", 0.2334, 0, 0.346], ["Br", "8d", 0.3604, 0, 0.8552]], "relaxed_in": "r²SCAN+rVV10", "starting_structure": "a measured one from the Crystallography Open Database"}, "ground_state": {"method": "r²SCAN+rVV10", "program": "dft", "energy_above_hull_meV_per_atom": 3, "magnetic_order": "none"}, "notes_on_the_results": {"notes": ["Without the coupling, neither edge is a threefold level that lies clear of the other bands, so no split-off energy is given.", "Spins at the valence edge: the band's two branches lie within 1 meV of each other. The edge is a valley away from the k-points at which time reversal makes them meet, so it has no linear coefficient. Of such points the band comes nearest to the edge at Γ, 22 meV lower, near which its branches part by 2αk, with α of 0.13 eV Å across [0 0 1] and next to nothing along it.", "Spins at the conduction edge: the band's two branches lie 6.0 meV apart. The edge lies 0.041 Å⁻¹ from the zone-boundary point k = (0.5, 0, 0.5), where time reversal makes them meet, and under 1 meV lower than the band there. Near that point they part by 2αk, with a linear coefficient α of 0.07 eV Å roughly across [1 0 3] and next to nothing along it. The spins mix Rashba's pattern with Dresselhaus's. Their component along any one axis makes up at most 54% of their squared length, with each direction of k weighted by its splitting squared. The points that are equivalent to it, or nearly, have other axes, and over them all the share is 37%. Rashba's pattern makes up 41% of the spins' squared length, with the same weights.", "The remaining notes are on the crystal's structure and ground state.", "In our tests on crystals of molecules, so narrow a gap in r²SCAN+rVV10 was typically 25 to 40% narrower than HSE06's."]}, "run_times": {"this_property": ["r²SCAN single point, 2 runs (21 atoms): 16 s (24 k-points) and 29 s (81 k-points) on 4 vCPUs (AMD EPYC).", "r²SCAN single point with band energies, 2 runs (21 atoms, 24 k-points): 12 s (bands at 26 k-points) and 21 s (bands at 41 k-points) on 16 vCPUs (AMD EPYC).", "r²SCAN+SOC single point with band energies (21 atoms, 24 k-points, with a search for the band edges over many further k-points): 87 s on 16 vCPUs (AMD EPYC).", "Together these used 35 vCPU-minutes."]}}